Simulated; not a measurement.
{"material": "monolayer WSe₂ on Ni(100)", "family": "contacts to monolayer semiconductors", "design": {"channel": "WSe2", "contact": "Ni", "face": "(100)"}, "system": "monolayer WSe₂ on Ni(100)", "channel": "WSe₂", "contact": "Ni", "contact_structure": "fcc", "contact_face": "(100)", "method": "One unstrained sheet on a slab of the contact, relaxed in r²SCAN+rVV10 by our DFT code, with 0.1 eV of Gaussian smearing, from a structure that the learned potential PET-MAD had chosen and relaxed. The free sheet's HSE06 band edges, with spin–orbit shifts from r²SCAN in VASP, are placed by the electrostatic potential at the sheet's innermost atoms. The values are the cells' weighted mean.", "check_against_measurements": {"summary": "Against published spectra of 18 monolayers on clean conductors (such as those of Bruix et al.), hole barriers were 0.20 eV off (root mean square, and 0.64 at worst), and the change from one channel to another 0.13 eV off, while three monolayer transistors' electron barriers (Xing et al. and Liu et al.) were 0.16 to 0.63 eV under the calculated ones. The change from one contact to another is much less sure: in those spectra it was 0.23 eV off, no better than predicting no change (0.20), and in devices, mostly of thicker flakes that were calculated as one sheet, it was 0.34 eV off against 0.42, a gain that rests on one laboratory's series, with only 5 of 14 large calculated changes measured at half their size or more. One more measured contact gave no result, as its relaxation didn't settle. A later comparison, with one spectrum each of MoSSe, WSSe, PtTe₂, phosphorene, arsenene and PbI₂ (such as that of Sakano et al.), was worse: their hole barriers were 0.38 eV off (0.73 for phosphorene), and a change of channel 0.41 eV, against 0.73 for predicting none. Beyond those, only the dichalcogenides of Mo and W, PtSe₂, InSe and GaSe were compared. The other properties, the metallic compounds and most of the other contacts weren't.", "properties": {"electron barrier": {"bar": "missed, with an error of 0.23 eV in a change of contact in spectra, against 0.20 for predicting no change, though it met the bar in devices and, over all the spectra, for a change of channel", "least_change_taken_as_resolved": "0.45 eV"}, "hole barrier": {"bar": "missed, with an error of 0.23 eV in a change of contact in spectra, against 0.20 for predicting no change, though it met the bar in devices and, over all the spectra, for a change of channel", "least_change_taken_as_resolved": "0.45 eV"}}, "failed": {"a barrier's change between two contacts, against spectra": "an error in a change of 0.23 eV, against a bar of 0.40 and 0.20 for predicting no change, though it beat that against devices"}}, "limits": "This is an ideal, clean and static contact to an undoped sheet, unlike a metal that is evaporated straight onto one. The free sheet's edges are moved rigidly, which leaves out the contact's screening of the gap and the mixing of their states. Barriers read from transistors can be far lower. Only pure Fe, Co and Ni have spin, and no charge density wave is looked for, though a contact's free top layer can relax into one. The sheet can shift one thin slab's work function by up to about 0.3 eV.", "caution": "Some of these results are doubtful; see the notes after them.", "definitions": "The electron barrier is the sheet's conduction edge less the Fermi level, and the hole barrier the Fermi level less its valence edge. The spacing is between the two facing planes of atoms. The work of separation parts the two without letting either relax.", "free_sheet": {"structure": "2H", "lattice_A": [3.299, 3.299], "ionisation_energy_eV": 5.229, "electron_affinity_eV": 3.48}, "values": {"electron_barrier_eV": 0.846, "hole_barrier_eV": 0.903, "work_function_of_slab_underside_eV": 5.077, "vacuum_level_change_on_adding_sheet_eV": -0.787, "rigid_work_of_separation_J_per_m2": 1.232, "spacing_between_outer_planes_A": 2.227}, "cells": [{"contact_thickness": "5 planes", "contact_strains": [0.0062, -0.0153], "area_A2": 113.09, "weight": 0.5, "values": {"electron_barrier_eV": 0.837, "hole_barrier_eV": 0.913, "work_function_of_slab_underside_eV": 5.083, "vacuum_level_change_on_adding_sheet_eV": -0.806, "rigid_work_of_separation_J_per_m2": 1.224, "spacing_between_outer_planes_A": 2.23}, "largest_force_eV_per_A": 0.011, "structure_from_learned_potential": {"cell_A": [[-1.649, 8.57, 0.0], [-13.195, 0.0, 0.0], [0.0, 0.0, 26.467]], "symbols": ["W", "Se", "Se", "W", "Se", "Se", "W", "Se", "Se", "W", "Se", "Se", "W", "Se", "Se", "W", "Se", "Se", "W", "Se", "Se", "W", "Se", "Se", "W", "Se", "Se", "W", "Se", "Se", "W", "Se", "Se", "W", "Se", "Se", "Ni", "Ni", "Ni", "Ni", "Ni", "Ni", "Ni", "Ni", "Ni", "Ni", "Ni", "Ni", "Ni", "Ni", "Ni", "Ni", "Ni", "Ni", "Ni", "Ni", "Ni", "Ni", "Ni", "Ni", "Ni", "Ni", "Ni", "Ni", "Ni", "Ni", "Ni", "Ni", "Ni", "Ni", "Ni", "Ni", "Ni", "Ni", "Ni", "Ni", "Ni", "Ni", "Ni", "Ni", "Ni", "Ni", "Ni", "Ni", "Ni", "Ni", "Ni", "Ni", "Ni", "Ni", "Ni", "Ni", "Ni", "Ni", "Ni", "Ni", "Ni", "Ni", "Ni", "Ni", "Ni", "Ni", "Ni", "Ni", "Ni", "Ni", "Ni", "Ni", "Ni", "Ni", "Ni", "Ni", "Ni", "Ni", "Ni", "Ni", "Ni", "Ni", "Ni", "Ni", "Ni", "Ni", "Ni", "Ni", "Ni", "Ni", "Ni", "Ni", "Ni", "Ni", "Ni"], "positions_A": [[-18.655, 7.643, 17.69], [-18.635, 9.542, 19.355], [-18.654, 9.558, 16.004], [-20.303, 10.51, 17.723], [-20.27, 12.413, 19.382], [-20.348, 12.431, 16.018], [-21.95, 13.372, 17.76], [-21.907, 15.276, 19.414], [-22.015, 15.282, 16.035], [-15.331, 7.617, 17.697], [-15.358, 9.514, 19.369], [-15.31, 9.518, 16.018], [-16.989, 10.484, 17.692], [-17.001, 12.385, 19.351], [-16.973, 12.369, 16.006], [-18.648, 13.35, 17.686], [-18.646, 15.25, 19.344], [-18.629, 15.242, 15.995], [-12.044, 7.625, 17.782], [-12.065, 9.531, 19.454], [-12.014, 9.536, 16.123], [-13.684, 10.482, 17.75], [-13.724, 12.38, 19.424], [-13.654, 12.393, 16.059], [-15.331, 13.336, 17.713], [-15.368, 15.226, 19.394], [-15.301, 15.247, 16.012], [-8.749, 7.647, 17.793], [-8.713, 9.56, 19.447], [-8.793, 9.547, 16.102], [-10.396, 10.493, 17.812], [-10.379, 12.411, 19.467], [-10.411, 12.388, 16.148], [-12.047, 13.341, 17.804], [-12.049, 15.256, 19.467], [-12.034, 15.245, 16.157], [-7.706, 0.456, 13.888], [-9.996, 1.345, 13.889], [-12.25, 2.284, 13.853], [-0.008, 0.045, 13.87], [-2.265, 0.896, 13.855], [-4.504, 1.772, 13.864], [-6.756, 2.685, 13.855], [-9.016, 3.613, 13.895], [-11.306, 4.51, 13.881], [-13.558, 5.453, 13.866], [-1.304, 3.178, 13.861], [-3.539, 4.044, 13.854], [-5.794, 4.909, 13.871], [-8.042, 5.859, 13.882], [-10.329, 6.76, 13.898], [-12.607, 7.677, 13.869], [-2.617, 6.33, 13.858], [-4.852, 7.191, 13.855], [-7.103, 8.085, 13.861], [-8.731, 7.437, 12.161], [-10.975, 8.344, 12.176], [-11.589, 0.688, 12.15], [-14.208, 7.018, 12.158], [-3.255, 7.902, 12.139], [-3.86, 0.201, 12.148], [-6.115, 1.11, 12.153], [-8.385, 2.027, 12.167], [-10.624, 2.937, 12.163], [-12.901, 3.856, 12.152], [-0.658, 1.602, 12.151], [-2.906, 2.474, 12.136], [-5.152, 3.355, 12.154], [-7.424, 4.278, 12.154], [-9.678, 5.188, 12.18], [-11.929, 6.096, 12.157], [-1.953, 4.756, 12.146], [-4.209, 5.62, 12.14], [-6.454, 6.514, 12.158], [-8.073, 5.864, 10.417], [-10.33, 6.766, 10.417], [-12.587, 7.668, 10.417], [-13.542, 5.413, 10.417], [-2.604, 6.315, 10.417], [-4.861, 7.217, 10.417], [-7.118, 8.119, 10.417], [-7.726, 0.451, 10.417], [-9.983, 1.353, 10.417], [-12.24, 2.255, 10.417], [0.0, 0.0, 10.417], [-2.257, 0.902, 10.417], [-4.514, 1.804, 10.417], [-6.771, 2.706, 10.417], [-9.028, 3.609, 10.417], [-11.285, 4.511, 10.417], [-1.302, 3.158, 10.417], [-3.559, 4.06, 10.417], [-5.816, 4.962, 10.417], [-7.422, 4.285, 8.678], [-9.679, 5.187, 8.678], [-11.936, 6.09, 8.678], [-12.891, 3.834, 8.678], [-1.953, 4.736, 8.678], [-4.21, 5.638, 8.678], [-6.467, 6.541, 8.678], [-8.724, 7.443, 8.678], [-10.981, 8.345, 8.678], [-11.589, 0.677, 8.678], [-14.193, 6.992, 8.678], [-3.255, 7.894, 8.678], [-3.863, 0.226, 8.678], [-6.12, 1.128, 8.678], [-8.377, 2.03, 8.678], [-10.634, 2.932, 8.678], [-0.651, 1.579, 8.678], [-2.908, 2.481, 8.678], [-5.165, 3.383, 8.678], [-6.771, 2.706, 7.0], [-9.028, 3.609, 7.0], [-11.285, 4.511, 7.0], [-12.24, 2.255, 7.0], [-1.302, 3.158, 7.0], [-3.559, 4.06, 7.0], [-5.816, 4.962, 7.0], [-8.073, 5.864, 7.0], [-10.33, 6.766, 7.0], [-12.587, 7.668, 7.0], [-13.542, 5.413, 7.0], [-2.604, 6.315, 7.0], [-4.861, 7.217, 7.0], [-7.118, 8.119, 7.0], [-7.726, 0.451, 7.0], [-9.983, 1.353, 7.0], [0.0, 0.0, 7.0], [-2.257, 0.902, 7.0], [-4.514, 1.804, 7.0]]}, "structure_after_dft": {"cell_A": [[-1.649, 8.57, 0.0], [-13.195, 0.0, 0.0], [0.0, 0.0, 26.467]], "symbols": ["W", "Se", "Se", "W", "Se", "Se", "W", "Se", "Se", "W", "Se", "Se", "W", "Se", "Se", "W", "Se", "Se", "W", "Se", "Se", "W", "Se", "Se", "W", "Se", "Se", "W", "Se", "Se", "W", "Se", "Se", "W", "Se", "Se", "Ni", "Ni", "Ni", "Ni", "Ni", "Ni", "Ni", "Ni", "Ni", "Ni", "Ni", "Ni", "Ni", "Ni", "Ni", "Ni", "Ni", "Ni", "Ni", "Ni", "Ni", "Ni", "Ni", "Ni", "Ni", "Ni", "Ni", "Ni", "Ni", "Ni", "Ni", "Ni", "Ni", "Ni", "Ni", "Ni", "Ni", "Ni", "Ni", "Ni", "Ni", "Ni", "Ni", "Ni", "Ni", "Ni", "Ni", "Ni", "Ni", "Ni", "Ni", "Ni", "Ni", "Ni", "Ni", "Ni", "Ni", "Ni", "Ni", "Ni", "Ni", "Ni", "Ni", "Ni", "Ni", "Ni", "Ni", "Ni", "Ni", "Ni", "Ni", "Ni", "Ni", "Ni", "Ni", "Ni", "Ni", "Ni", "Ni", "Ni", "Ni", "Ni", "Ni", "Ni", "Ni", "Ni", "Ni", "Ni", "Ni", "Ni", "Ni", "Ni", "Ni", "Ni", "Ni"], "positions_A": [[-18.664, 7.644, 17.743], [-18.635, 9.544, 19.403], [-18.672, 9.569, 16.047], [-20.31, 10.513, 17.777], [-20.264, 12.413, 19.437], [-20.355, 12.436, 16.052], [-21.943, 13.373, 17.821], [-21.9, 15.275, 19.477], [-22.016, 15.269, 16.083], [-15.326, 7.607, 17.748], [-15.357, 9.508, 19.414], [-15.301, 9.498, 16.055], [-16.987, 10.471, 17.737], [-17.002, 12.378, 19.392], [-16.961, 12.359, 16.048], [-18.651, 13.344, 17.731], [-18.648, 15.247, 19.387], [-18.636, 15.247, 16.042], [-12.044, 7.625, 17.828], [-12.066, 9.53, 19.498], [-11.996, 9.546, 16.17], [-13.682, 10.481, 17.796], [-13.72, 12.374, 19.476], [-13.635, 12.399, 16.113], [-15.323, 13.33, 17.767], [-15.365, 15.221, 19.445], [-15.293, 15.233, 16.062], [-8.736, 7.645, 17.857], [-8.707, 9.559, 19.508], [-8.797, 9.531, 16.15], [-10.384, 10.49, 17.875], [-10.373, 12.413, 19.52], [-10.406, 12.383, 16.195], [-12.04, 13.341, 17.862], [-12.048, 15.26, 19.513], [-12.022, 15.249, 16.2], [-7.703, 0.46, 13.911], [-10.01, 1.35, 13.916], [-12.252, 2.279, 13.832], [-0.008, 0.035, 13.873], [-2.26, 0.895, 13.841], [-4.502, 1.773, 13.874], [-6.764, 2.697, 13.833], [-9.014, 3.613, 13.926], [-11.313, 4.512, 13.893], [-13.554, 5.45, 13.862], [-1.309, 3.181, 13.864], [-3.548, 4.044, 13.849], [-5.806, 4.927, 13.87], [-8.058, 5.87, 13.873], [-10.339, 6.763, 13.926], [-12.605, 7.68, 13.848], [-2.617, 6.321, 13.851], [-4.849, 7.193, 13.864], [-7.113, 8.093, 13.844], [-8.739, 7.444, 12.16], [-10.977, 8.344, 12.176], [-11.591, 0.691, 12.152], [-14.208, 7.023, 12.154], [-3.256, 7.902, 12.142], [-3.856, 0.197, 12.151], [-6.115, 1.109, 12.156], [-8.384, 2.031, 12.17], [-10.621, 2.932, 12.168], [-12.905, 3.862, 12.153], [-0.661, 1.608, 12.15], [-2.907, 2.473, 12.14], [-5.15, 3.354, 12.157], [-7.429, 4.28, 12.155], [-9.678, 5.188, 12.178], [-11.925, 6.091, 12.158], [-1.958, 4.759, 12.148], [-4.21, 5.617, 12.144], [-6.454, 6.514, 12.159], [-8.073, 5.864, 10.408], [-10.33, 6.766, 10.408], [-12.587, 7.668, 10.408], [-13.542, 5.413, 10.408], [-2.604, 6.315, 10.408], [-4.861, 7.217, 10.408], [-7.118, 8.119, 10.408], [-7.726, 0.451, 10.408], [-9.983, 1.353, 10.408], [-12.24, 2.255, 10.408], [0.0, 0.0, 10.408], [-2.257, 0.902, 10.408], [-4.514, 1.804, 10.408], [-6.771, 2.706, 10.408], [-9.028, 3.609, 10.408], [-11.285, 4.511, 10.408], [-1.302, 3.158, 10.408], [-3.559, 4.06, 10.408], [-5.816, 4.962, 10.408], [-7.422, 4.285, 8.644], [-9.679, 5.187, 8.644], [-11.936, 6.09, 8.644], [-12.891, 3.834, 8.644], [-1.953, 4.736, 8.644], [-4.21, 5.638, 8.644], [-6.467, 6.541, 8.644], [-8.724, 7.443, 8.644], [-10.981, 8.345, 8.644], [-11.589, 0.677, 8.644], [-14.193, 6.992, 8.644], [-3.255, 7.894, 8.644], [-3.863, 0.226, 8.644], [-6.12, 1.128, 8.644], [-8.377, 2.03, 8.644], [-10.634, 2.932, 8.644], [-0.651, 1.579, 8.644], [-2.908, 2.481, 8.644], [-5.165, 3.383, 8.644], [-6.771, 2.706, 6.963], [-9.028, 3.609, 6.963], [-11.285, 4.511, 6.963], [-12.24, 2.255, 6.963], [-1.302, 3.158, 6.963], [-3.559, 4.06, 6.963], [-5.816, 4.962, 6.963], [-8.073, 5.864, 6.963], [-10.33, 6.766, 6.963], [-12.587, 7.668, 6.963], [-13.542, 5.413, 6.963], [-2.604, 6.315, 6.963], [-4.861, 7.217, 6.963], [-7.118, 8.119, 6.963], [-7.726, 0.451, 6.963], [-9.983, 1.353, 6.963], [0.0, 0.0, 6.963], [-2.257, 0.902, 6.963], [-4.514, 1.804, 6.963]]}}, {"contact_thickness": "6 planes", "contact_strains": [0.0062, -0.0153], "area_A2": 113.09, "weight": 0.5, "values": {"electron_barrier_eV": 0.856, "hole_barrier_eV": 0.893, "work_function_of_slab_underside_eV": 5.071, "vacuum_level_change_on_adding_sheet_eV": -0.767, "rigid_work_of_separation_J_per_m2": 1.241, "spacing_between_outer_planes_A": 2.224}, "largest_force_eV_per_A": 0.008, "structure_from_learned_potential": {"cell_A": [[-1.649, 8.57, 0.0], [-13.195, 0.0, 0.0], [0.0, 0.0, 28.207]], "symbols": ["W", "Se", "Se", "W", "Se", "Se", "W", "Se", "Se", "W", "Se", "Se", "W", "Se", "Se", "W", "Se", "Se", "W", "Se", "Se", "W", "Se", "Se", "W", "Se", "Se", "W", "Se", "Se", "W", "Se", "Se", "W", "Se", "Se", "Ni", "Ni", "Ni", "Ni", "Ni", "Ni", "Ni", "Ni", "Ni", "Ni", "Ni", "Ni", "Ni", "Ni", "Ni", "Ni", "Ni", "Ni", "Ni", "Ni", "Ni", "Ni", "Ni", "Ni", "Ni", "Ni", "Ni", "Ni", "Ni", "Ni", "Ni", "Ni", "Ni", "Ni", "Ni", "Ni", "Ni", "Ni", "Ni", "Ni", "Ni", "Ni", "Ni", "Ni", "Ni", "Ni", "Ni", "Ni", "Ni", "Ni", "Ni", "Ni", "Ni", "Ni", "Ni", "Ni", "Ni", "Ni", "Ni", "Ni", "Ni", "Ni", "Ni", "Ni", "Ni", "Ni", "Ni", "Ni", "Ni", "Ni", "Ni", "Ni", "Ni", "Ni", "Ni", "Ni", "Ni", "Ni", "Ni", "Ni", "Ni", "Ni", "Ni", "Ni", "Ni", "Ni", "Ni", "Ni", "Ni", "Ni", "Ni", "Ni", "Ni", "Ni", "Ni", "Ni", "Ni", "Ni", "Ni", "Ni", "Ni", "Ni", "Ni", "Ni", "Ni", "Ni", "Ni", "Ni", "Ni", "Ni", "Ni", "Ni", "Ni", "Ni"], "positions_A": [[-18.655, 7.642, 19.428], [-18.636, 9.541, 21.093], [-18.654, 9.557, 17.742], [-20.303, 10.509, 19.462], [-20.27, 12.412, 21.12], [-20.348, 12.43, 17.756], [-21.95, 13.37, 19.499], [-21.907, 15.275, 21.152], [-22.016, 15.28, 17.773], [-15.331, 7.615, 19.437], [-15.36, 9.513, 21.109], [-15.309, 9.516, 17.759], [-16.989, 10.482, 19.431], [-17.002, 12.383, 21.091], [-16.973, 12.368, 17.745], [-18.649, 13.349, 19.424], [-18.648, 15.249, 21.083], [-18.629, 15.241, 17.734], [-12.044, 7.624, 19.522], [-12.065, 9.53, 21.195], [-12.014, 9.535, 17.864], [-13.684, 10.481, 19.491], [-13.724, 12.378, 21.165], [-13.654, 12.392, 17.8], [-15.331, 13.335, 19.454], [-15.369, 15.225, 21.134], [-15.301, 15.246, 17.753], [-8.749, 7.646, 19.532], [-8.713, 9.559, 21.186], [-8.794, 9.546, 17.84], [-10.397, 10.492, 19.552], [-10.378, 12.41, 21.206], [-10.412, 12.386, 17.888], [-12.047, 13.34, 19.545], [-12.048, 15.255, 21.207], [-12.035, 15.244, 17.897], [-7.706, 0.456, 15.625], [-9.997, 1.345, 15.626], [-12.251, 2.284, 15.591], [-0.009, 0.045, 15.608], [-2.266, 0.896, 15.591], [-4.503, 1.772, 15.601], [-6.756, 2.685, 15.592], [-9.016, 3.612, 15.632], [-11.307, 4.509, 15.619], [-13.558, 5.454, 15.604], [-1.305, 3.179, 15.599], [-3.539, 4.045, 15.59], [-5.794, 4.909, 15.608], [-8.042, 5.859, 15.62], [-10.33, 6.76, 15.636], [-12.608, 7.677, 15.607], [-2.618, 6.33, 15.595], [-4.851, 7.191, 15.592], [-7.103, 8.085, 15.598], [-8.732, 7.436, 13.899], [-10.976, 8.344, 13.914], [-11.59, 0.688, 13.889], [-14.208, 7.018, 13.896], [-3.254, 7.903, 13.877], [-3.86, 0.201, 13.886], [-6.116, 1.11, 13.891], [-8.385, 2.027, 13.905], [-10.625, 2.936, 13.902], [-12.902, 3.856, 13.891], [-0.659, 1.602, 13.89], [-2.906, 2.474, 13.873], [-5.152, 3.355, 13.892], [-7.424, 4.278, 13.892], [-9.679, 5.188, 13.918], [-11.929, 6.095, 13.896], [-1.953, 4.756, 13.884], [-4.209, 5.62, 13.878], [-6.454, 6.514, 13.897], [-8.073, 5.864, 12.154], [-10.33, 6.766, 12.154], [-12.587, 7.668, 12.154], [-13.542, 5.413, 12.154], [-2.604, 6.315, 12.154], [-4.861, 7.217, 12.154], [-7.118, 8.119, 12.154], [-7.726, 0.451, 12.154], [-9.983, 1.353, 12.154], [-12.24, 2.255, 12.154], [0.0, 0.0, 12.154], [-2.257, 0.902, 12.154], [-4.514, 1.804, 12.154], [-6.771, 2.706, 12.154], [-9.028, 3.609, 12.154], [-11.285, 4.511, 12.154], [-1.302, 3.158, 12.154], [-3.559, 4.06, 12.154], [-5.816, 4.962, 12.154], [-7.422, 4.285, 10.417], [-9.679, 5.187, 10.417], [-11.936, 6.09, 10.417], [-12.891, 3.834, 10.417], [-1.953, 4.736, 10.417], [-4.21, 5.638, 10.417], [-6.467, 6.541, 10.417], [-8.724, 7.443, 10.417], [-10.981, 8.345, 10.417], [-11.589, 0.677, 10.417], [-14.193, 6.992, 10.417], [-3.255, 7.894, 10.417], [-3.863, 0.226, 10.417], [-6.12, 1.128, 10.417], [-8.377, 2.03, 10.417], [-10.634, 2.932, 10.417], [-0.651, 1.579, 10.417], [-2.908, 2.481, 10.417], [-5.165, 3.383, 10.417], [-6.771, 2.706, 8.679], [-9.028, 3.609, 8.679], [-11.285, 4.511, 8.679], [-12.24, 2.255, 8.679], [-1.302, 3.158, 8.679], [-3.559, 4.06, 8.679], [-5.816, 4.962, 8.679], [-8.073, 5.864, 8.679], [-10.33, 6.766, 8.679], [-12.587, 7.668, 8.679], [-13.542, 5.413, 8.679], [-2.604, 6.315, 8.679], [-4.861, 7.217, 8.679], [-7.118, 8.119, 8.679], [-7.726, 0.451, 8.679], [-9.983, 1.353, 8.679], [0.0, 0.0, 8.679], [-2.257, 0.902, 8.679], [-4.514, 1.804, 8.679], [-6.12, 1.128, 7.0], [-8.377, 2.03, 7.0], [-10.634, 2.932, 7.0], [-11.589, 0.677, 7.0], [-0.651, 1.579, 7.0], [-2.908, 2.481, 7.0], [-5.165, 3.383, 7.0], [-7.422, 4.285, 7.0], [-9.679, 5.187, 7.0], [-11.936, 6.09, 7.0], [-12.891, 3.834, 7.0], [-1.953, 4.736, 7.0], [-4.21, 5.638, 7.0], [-6.467, 6.541, 7.0], [-8.724, 7.443, 7.0], [-10.981, 8.345, 7.0], [-14.193, 6.992, 7.0], [-3.255, 7.894, 7.0], [-3.863, 0.226, 7.0]]}, "structure_after_dft": {"cell_A": [[-1.649, 8.57, 0.0], [-13.195, 0.0, 0.0], [0.0, 0.0, 28.207]], "symbols": ["W", "Se", "Se", "W", "Se", "Se", "W", "Se", "Se", "W", "Se", "Se", "W", "Se", "Se", "W", "Se", "Se", "W", "Se", "Se", "W", "Se", "Se", "W", "Se", "Se", "W", "Se", "Se", "W", "Se", "Se", "W", "Se", "Se", "Ni", "Ni", "Ni", "Ni", "Ni", "Ni", "Ni", "Ni", "Ni", "Ni", "Ni", "Ni", "Ni", "Ni", "Ni", "Ni", "Ni", "Ni", "Ni", "Ni", "Ni", "Ni", "Ni", "Ni", "Ni", "Ni", "Ni", "Ni", "Ni", "Ni", "Ni", "Ni", "Ni", "Ni", "Ni", "Ni", "Ni", "Ni", "Ni", "Ni", "Ni", "Ni", "Ni", "Ni", "Ni", "Ni", "Ni", "Ni", "Ni", "Ni", "Ni", "Ni", "Ni", "Ni", "Ni", "Ni", "Ni", "Ni", "Ni", "Ni", "Ni", "Ni", "Ni", "Ni", "Ni", "Ni", "Ni", "Ni", "Ni", "Ni", "Ni", "Ni", "Ni", "Ni", "Ni", "Ni", "Ni", "Ni", "Ni", "Ni", "Ni", "Ni", "Ni", "Ni", "Ni", "Ni", "Ni", "Ni", "Ni", "Ni", "Ni", "Ni", "Ni", "Ni", "Ni", "Ni", "Ni", "Ni", "Ni", "Ni", "Ni", "Ni", "Ni", "Ni", "Ni", "Ni", "Ni", "Ni", "Ni", "Ni", "Ni", "Ni", "Ni", "Ni"], "positions_A": [[-18.664, 7.644, 19.475], [-18.635, 9.544, 21.136], [-18.673, 9.569, 17.779], [-20.309, 10.513, 19.51], [-20.264, 12.413, 21.17], [-20.357, 12.435, 17.784], [-21.943, 13.372, 19.554], [-21.9, 15.275, 21.211], [-22.018, 15.269, 17.815], [-15.325, 7.606, 19.48], [-15.357, 9.507, 21.147], [-15.302, 9.498, 17.787], [-16.986, 10.47, 19.47], [-17.002, 12.378, 21.124], [-16.963, 12.358, 17.779], [-18.652, 13.344, 19.463], [-18.648, 15.247, 21.119], [-18.637, 15.247, 17.772], [-12.044, 7.624, 19.562], [-12.067, 9.53, 21.232], [-11.996, 9.546, 17.904], [-13.682, 10.481, 19.528], [-13.721, 12.374, 21.208], [-13.635, 12.399, 17.844], [-15.322, 13.33, 19.498], [-15.365, 15.22, 21.178], [-15.293, 15.234, 17.793], [-8.736, 7.644, 19.59], [-8.706, 9.559, 21.242], [-8.797, 9.531, 17.884], [-10.384, 10.49, 19.609], [-10.373, 12.412, 21.254], [-10.406, 12.383, 17.929], [-12.04, 13.34, 19.595], [-12.048, 15.259, 21.247], [-12.022, 15.248, 17.934], [-7.703, 0.461, 15.648], [-10.009, 1.349, 15.653], [-12.254, 2.278, 15.574], [-0.009, 0.034, 15.608], [-2.26, 0.896, 15.58], [-4.501, 1.774, 15.611], [-6.76, 2.698, 15.575], [-9.016, 3.613, 15.663], [-11.315, 4.511, 15.631], [-13.557, 5.448, 15.599], [-1.31, 3.181, 15.6], [-3.548, 4.044, 15.589], [-5.804, 4.928, 15.606], [-8.054, 5.871, 15.614], [-10.339, 6.762, 15.662], [-12.608, 7.678, 15.59], [-2.617, 6.322, 15.589], [-4.848, 7.192, 15.603], [-7.11, 8.094, 15.584], [-8.739, 7.444, 13.899], [-10.976, 8.344, 13.916], [-11.588, 0.689, 13.892], [-14.207, 7.021, 13.893], [-3.256, 7.901, 13.88], [-3.858, 0.199, 13.89], [-6.118, 1.111, 13.896], [-8.384, 2.031, 13.91], [-10.621, 2.931, 13.907], [-12.902, 3.86, 13.892], [-0.66, 1.606, 13.889], [-2.908, 2.474, 13.878], [-5.152, 3.356, 13.896], [-7.431, 4.281, 13.895], [-9.678, 5.188, 13.918], [-11.924, 6.09, 13.897], [-1.957, 4.757, 13.885], [-4.21, 5.619, 13.882], [-6.456, 6.516, 13.898], [-8.073, 5.864, 12.151], [-10.33, 6.766, 12.151], [-12.587, 7.668, 12.151], [-13.542, 5.413, 12.151], [-2.604, 6.315, 12.151], [-4.861, 7.217, 12.151], [-7.118, 8.119, 12.151], [-7.726, 0.451, 12.151], [-9.983, 1.353, 12.151], [-12.24, 2.255, 12.151], [0.0, 0.0, 12.151], [-2.257, 0.902, 12.151], [-4.514, 1.804, 12.151], [-6.771, 2.706, 12.151], [-9.028, 3.609, 12.151], [-11.285, 4.511, 12.151], [-1.302, 3.158, 12.151], [-3.559, 4.06, 12.151], [-5.816, 4.962, 12.151], [-7.422, 4.285, 10.408], [-9.679, 5.187, 10.408], [-11.936, 6.09, 10.408], [-12.891, 3.834, 10.408], [-1.953, 4.736, 10.408], [-4.21, 5.638, 10.408], [-6.467, 6.541, 10.408], [-8.724, 7.443, 10.408], [-10.981, 8.345, 10.408], [-11.589, 0.677, 10.408], [-14.193, 6.992, 10.408], [-3.255, 7.894, 10.408], [-3.863, 0.226, 10.408], [-6.12, 1.128, 10.408], [-8.377, 2.03, 10.408], [-10.634, 2.932, 10.408], [-0.651, 1.579, 10.408], [-2.908, 2.481, 10.408], [-5.165, 3.383, 10.408], [-6.771, 2.706, 8.649], [-9.028, 3.609, 8.649], [-11.285, 4.511, 8.649], [-12.24, 2.255, 8.649], [-1.302, 3.158, 8.649], [-3.559, 4.06, 8.649], [-5.816, 4.962, 8.649], [-8.073, 5.864, 8.649], [-10.33, 6.766, 8.649], [-12.587, 7.668, 8.649], [-13.542, 5.413, 8.649], [-2.604, 6.315, 8.649], [-4.861, 7.217, 8.649], [-7.118, 8.119, 8.649], [-7.726, 0.451, 8.649], [-9.983, 1.353, 8.649], [0.0, 0.0, 8.649], [-2.257, 0.902, 8.649], [-4.514, 1.804, 8.649], [-6.12, 1.128, 6.969], [-8.377, 2.03, 6.969], [-10.634, 2.932, 6.969], [-11.589, 0.677, 6.969], [-0.651, 1.579, 6.969], [-2.908, 2.481, 6.969], [-5.165, 3.383, 6.969], [-7.422, 4.285, 6.969], [-9.679, 5.187, 6.969], [-11.936, 6.09, 6.969], [-12.891, 3.834, 6.969], [-1.953, 4.736, 6.969], [-4.21, 5.638, 6.969], [-6.467, 6.541, 6.969], [-8.724, 7.443, 6.969], [-10.981, 8.345, 6.969], [-14.193, 6.992, 6.969], [-3.255, 7.894, 6.969], [-3.863, 0.226, 6.969]]}}], "notes_on_the_results": {"notes": ["the sheet is chemically bound, by over 1 J/m², so mixed states may lie in its gap, and the barriers only say where the free sheet's edges would lie"]}, "run_times": ["starting structure from the learned potential PET-MAD, 2 runs (131 to 150 atoms): 98 to 104 s each on 16 vCPUs (AMD EPYC).", "r²SCAN+rVV10 relaxation in our DFT code, 2 runs (131 to 150 atoms): 4,414 to 4,850 s each on 60 vCPUs (AMD EPYC, Intel Xeon).", "r²SCAN+rVV10 single point in our DFT code, 2 runs (131 to 150 atoms): 7,381 to 7,510 s each on 60 vCPUs (AMD EPYC, Intel Xeon).", "r²SCAN+rVV10 single points on the whole and its two parts in our DFT code, 2 runs (131 to 150 atoms): 1,492 to 3,232 s each on 60 vCPUs (AMD EPYC)."]}